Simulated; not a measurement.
{"formula": "Sc5S6", "space_group": "C2/m", "property": "dilute substitutional solute", "of": {"solute": "Ga"}, "method": {"name": "r²SCAN supercell, relaxed in a fixed cell and corrected for its strain", "program": "dft", "known_error": "In pure non-magnetic metals, plain r²SCAN missed 22 measured heats of solution by 0.13 eV on average and up to 0.5, 32 changes of volume by 0.6 Å³ and up to 3.8, with transition metals' the worst, and 18 bindings with a vacancy by 0.07 eV and up to 0.2, and all three heats at saturation were 0.3 to 0.7 eV too high; no compound was checked."}, "notes": ["One atom of Ga took the place of one of S or Sc in a supercell of 55 atoms that repeats every 10.4 Å, and the atoms were relaxed in the fixed cell. Each of five unlike sites was calculated.", "An element's sites are numbered in the order in which the structure lists them."], "structure": {"cell": {"a": 6.364, "b": 11.001, "c": 6.349, "beta": 109.54}, "sites": [["Sc", "2a", 0, 0, 0], ["Sc", "4g", 0, 0.3371, 0], ["Sc", "4h", 0, 0.1655, 0.5], ["S", "4i", 0.2494, 0, 0.7471], ["S", "8j", 0.2488, 0.1674, 0.2485]], "relaxed_in": "r²SCAN", "starting_structure": "a calculated one from the Alexandria database"}, "values": {"replaces": "S", "site": ["S", "4i", 0.2494, 0, 0.7471], "heat_of_solution_from_its_element_eV": 0.86, "chemical_potential_of_the_replaced_atom_for_that_heat_from_its_element_eV": -3.11, "heat_of_solution_at_saturation_eV": 1.23, "change_of_volume_Å3_per_solute_atom": 6.4}, "ground_state": {"method": "r²SCAN", "program": "dft", "energy_above_hull_meV_per_atom": 0, "magnetic_order": "none"}, "notes_on_the_results": {"notes": ["Its heat of solution on S1 is 0.86 eV, counted from α-Ga (space group Cmce). That is for the growth of the host that favours the solute most, with a chemical potential, counted from the element at 0 K, of −3.11 eV for S, in equilibrium with solid ScS (structure by analogy). The heat would be 0.95 eV on S2, 1.63 eV on Sc3, 1.73 eV on Sc1 and 1.74 eV on Sc2, in the growth that favours each. So those differences needn't be site preferences. The Ga prefers the site of S1 to that of Sc3 by 1.75 eV where the host is grown poorest in S, and the site of Sc3 to that of S1 by 0.04 eV where it is poorest in Sc. At saturation the heat on S1 is 1.23 eV, with chemical potentials, counted from the elements at 0 K, of −0.37 eV for Ga and −3.11 eV for S, in equilibrium with solid ScS (structure by analogy) and solid ScGa₂ from the Materials Project. That heat depends on how stable solid ScS really is, for which only a predicted structure was used. The higher the heat at saturation, the less dissolves.", "With the Ga on S1, relaxing moves the nearest atoms: 5 Sc by between 0.07 Å inwards and 0.05 Å outwards. The Ga ends 0.17 Å off the site, and as nearest neighbours has 5 Sc at 2.63 to 2.70 Å. By the cell's stress and the host's bulk modulus, each atom of Ga would swell the crystal by 6.4 Å³, or 33% of a mean atom's volume. This state has no moments, and no run started with one on the solute.", "On S2 the Ga would change the volume by +6.3 Å³, and has 5 Sc at 2.62 to 2.70 Å. On Sc3 it would change the volume by +8.1 Å³, and has 6 S at 2.64 Å. On Sc1 it would change the volume by +6.0 Å³, and has 6 S at 2.63 Å. On Sc2 it would change the volume by +5.6 Å³, and has 6 S at 2.58 to 2.63 Å.", "No site between the atoms was calculated. Each cell was relaxed again after the Ga had been pushed 0.3 Å off its place, so that no symmetry could hold it. That gained no more than 0.02 eV. A lower form may still have been missed. Zero-point motion and the entropy of vibrations are left out."]}, "run_times": {"this_property": ["Choice of a supercell: 3 s on 16 vCPUs (AMD EPYC).", "r²SCAN single point, 13 runs: from 17 s (11 atoms, 720 k-points) to 5.6 min (55 atoms, 144 k-points) on 16 vCPUs (Intel Xeon), summing to 24 min.", "r²SCAN relaxation in a fixed cell, 15 runs (55 atoms, 18 k-points): from 27 s to 1.8 min (both of those: 5 steps) on 16 vCPUs, summing to 14 min.", "Together these used 10 vCPU-hours.", "Its runs, timed or not, include those on the perfect crystal, but not any shared ones behind its elements' energies and its competing phases."]}}